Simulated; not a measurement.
{"formula": "Ca5Au2Sb", "space_group": "I4/mcm", "property": "orbital make-up of the electronic states", "method": {"name": "r²SCAN, with Löwdin's projections of the states", "program": "our DFT code", "known_error": "In our tests on 61 crystals, our DFT code and VASP agreed within 0.05 eV on a centre and 1 point on a share nine times in ten, but another choice of orbitals often changes a share by 10 to 60% of itself, and typically moves a centre by 0.1 eV, or by 0.3 for an early metal's d and 0.7 for a metal's p."}, "notes": ["Our DFT code projects the states on free atoms' orbitals, made orthogonal by Löwdin's method, and our own script averages over energy, so counts and shares are approximate.", "A shell's centre is the mean energy of the middle 80% of its filled states, over all its element's atoms, and its marks are the means around their 10% and 90% points. Its count includes its share of the bonds, so a formally empty shell has one too.", "Energies are from the Fermi level, and states are counted down to −12 eV, or −17 for Sb 5s and Sb 5p. A shell may have gaps between its marks, so its centre is a mean and needn't be a level. Weight in a distant band can pull a mark far out, and the centre too.", "Densities of states are of both spins, and are converged to about 5%, except beside narrow peaks and in dips. Those at the Fermi level are averaged over about 0.1 eV, so beside a steep edge they take in its tail.", "The rest of the states lies in shells that aren't named, such as most elements' outer s, or in no orbital, as between the atoms. Most metals' empty p shells aren't projected on, so their neighbours' counts and shares take in part of that weight.", "The empty d shell of Ca is projected on for the shares, and not for the counts.", "The d shell of Ca is wide enough to take in part of the neighbours' states, so its weight at the Fermi level can be too high.", "These states are calculated without spin–orbit coupling, which would split Au 5d and Sb 5p."], "caution": "The crystal's structure or ground state is in some doubt; see the notes after the results.", "values": {"filled_shells": {"Au 5d": {"electrons_per_atom": 9.8, "centre_eV": -4.98, "lower_mark_eV": -5.5, "upper_mark_eV": -4.4}, "Sb 5s": {"electrons_per_atom": 1.8, "centre_eV": -9.56, "lower_mark_eV": -9.6, "upper_mark_eV": -7.3}, "Sb 5p": {"electrons_per_atom": 4.9, "centre_eV": -2.74, "lower_mark_eV": -3.5, "upper_mark_eV": -1.4}}, "states_at_the_fermi_level_per_eV_per_atom": 0.48, "mean_states_per_eV_per_atom_in_ranges_from_the_fermi_level": {"−1.5 to 0 eV": 0.41, "−0.3 to 0 eV": 0.36, "0 to 0.3 eV": 0.8, "0 to 1.5 eV": 0.78}, "shares_at_the_fermi_level_percent": {"Ca 3d": 58, "Sb 5p": 3, "Au 5d": 2, "the rest": 37}, "states_at_the_fermi_level_per_eV_per_atom_of_its_element": {"Ca 3d": 0.45, "Au 5d": 0.031, "Sb 5s": 0.007, "Sb 5p": 0.11}}, "structure": {"cell": {"a": 7.95, "c": 14.613}, "sites": [["Ca", "4c", 0, 0, 0], ["Ca", "16l", 0.1692, 0.6692, 0.1392], ["Au", "8h", 0.373, 0.873, 0], ["Sb", "4a", 0, 0, 0.25]], "relaxed_in": "r²SCAN", "starting_structure": "a calculated one, made by putting other elements into a structure from the Materials Project or the Crystallography Open Database and relaxing it with the learned potential PET-OMat"}, "ground_state": {"method": "r²SCAN", "program": "our DFT code", "energy_above_hull_meV_per_atom": 27, "magnetic_order": "ferromagnetic"}, "notes_on_the_results": {"notes": ["Within 1.5 eV of the Fermi level the density of states, per eV and atom and averaged over about 0.1 eV, is highest (1.08) at the upper end of that range. Within 1.5 eV of the Fermi level it is lowest (0.081) at the lower end of that range.", "The remaining notes are on the crystal's structure and ground state.", "DFT often gives a metal weak moments that the real one lacks, so this one's may not be real."]}, "run_times": {"this_property": ["Our DFT code, r²SCAN single point with density of states, 2 runs (16 atoms, 5×5×5 k-mesh, 10×10×10 k-mesh for the density of states, spin-polarised): 91 to 94 s each on 16 vCPUs (AMD EPYC).", "Of these, the runs added for the analysis of the shells (methods run: r²SCAN) used 25 vCPU-minutes.", "Of these, the runs added for the analysis of the Fermi level (methods run: r²SCAN) used 24 vCPU-minutes.", "A calculation may also rest on runs that weren't added for it."]}}